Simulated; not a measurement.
{"series": "Core levels after adsorption of substituted benzenes on α-cristobalite SiO₂(101) with 2.4 OSiMe₃ and 2.4 OH per nm²", "what_changes": "the substituent", "about": "These values are gathered from the members' own records, and the series may have further members that aren't given here. A pair of members is compared in the methods that have both. The methods disagree on it if two put it in opposite orders, each by more than any stated margin, and it's otherwise too close to tell if one is within that margin. Signs are counted likewise. A percentage is null where the mean size is within the margin. Agreement between methods doesn't show that they're right.", "quantities": [{"quantity": "shift of the named atom's line from the free molecule's, in eV", "methods_and_checks": ["Plane-wave PAW DFT in VASP 6.6.1, as the difference of total energies with and without a core hole, corrected on a surface for the hole's periodic images. Each functional takes the same structure, which r²SCAN+rVV10 in our DFT code relaxed, mostly from a learned potential's proposal. Each element's binding energies are tied to one measured line, so the functionals' agreement on their size shows little, and it's their changes between members that test them. The runs have a frozen core, and on our test molecules r²SCAN's 2p shifts of Al, Si, P and S were on average 6 to 7% larger than all-electron PySCF's, by up to 0.6 eV, and some metals' were off by as large a share or more. A small shift whose initial- and final-state parts nearly cancel can be off by a larger one. A member with unlike atoms of an element gives the sort that its note names. Unless the quantity names an element, that atom can be of another element from one member to the next, as the one that binds comes first. Outside metals each face has its own zero, its vacuum level, so a change of binding energy between faces includes that of their potentials, and spectra wouldn't show it as it stands. Members can differ in their site and coverage, and their own records have the known errors."], "members": [{"member": "aniline", "note": "1s of N in aniline (which has no bond to the surface), bonded to 2 H and C; counted from free aniline's N bonded to 2 H and C; its sort is unchecked against measurements", "r²SCAN": -1.35, "HSE06": -1.33, "PBEsol": -1.39}, {"member": "benzaldehyde", "note": "1s of O in benzaldehyde (which has no bond to the surface), bonded to C; counted from free benzaldehyde's O bonded to C; its sort is unchecked against measurements", "r²SCAN": -0.3, "HSE06": -0.34, "PBEsol": -0.34}], "agreement": {"margin": 0.1, "all methods": {"on_each_member's_sign": {"agree": 2, "disagree": 0}, "on_each_pair's_order": {"agree": 1, "disagree": 0}}, "HSE06 against r²SCAN": {"on_each_member's_sign": {"agree": 2, "disagree": 0}, "on_each_pair's_order": {"agree": 1, "disagree": 0}, "mean_difference": -0.01, "mean_absolute_difference_as_percent_of_the_mean_size": 3.6, "mean_absolute_difference_in_changes_between_members_as_percent_of_their_mean_size": 5.7}, "PBEsol against r²SCAN": {"on_each_member's_sign": {"agree": 2, "disagree": 0}, "on_each_pair's_order": {"agree": 1, "disagree": 0}, "mean_difference": -0.04, "mean_absolute_difference_as_percent_of_the_mean_size": 4.8, "mean_absolute_difference_in_changes_between_members_as_percent_of_their_mean_size": 0.0}}}, {"quantity": "C 1s binding energy from the clean face's vacuum level, in eV", "methods_and_checks": ["Plane-wave PAW DFT in VASP 6.6.1, as the difference of total energies with and without a core hole, corrected on a surface for the hole's periodic images. Each functional takes the same structure, which r²SCAN+rVV10 in our DFT code relaxed, mostly from a learned potential's proposal. Each element's binding energies are tied to one measured line, so the functionals' agreement on their size shows little, and it's their changes between members that test them. The runs have a frozen core, and on our test molecules r²SCAN's 2p shifts of Al, Si, P and S were on average 6 to 7% larger than all-electron PySCF's, by up to 0.6 eV, and some metals' were off by as large a share or more. A small shift whose initial- and final-state parts nearly cancel can be off by a larger one. A member with unlike atoms of an element gives the sort that its note names. Unless the quantity names an element, that atom can be of another element from one member to the next, as the one that binds comes first. Outside metals each face has its own zero, its vacuum level, so a change of binding energy between faces includes that of their potentials, and spectra wouldn't show it as it stands. Members can differ in their site and coverage, and their own records have the known errors."], "members": [{"member": "aniline", "note": "1s of C in aniline (which has no bond to the surface), bonded to 2 C and N; its sort is unchecked against measurements", "r²SCAN": 290.38, "HSE06": 290.44, "PBEsol": 290.41}, {"member": "benzaldehyde", "note": "1s of C in benzaldehyde (which has no bond to the surface), bonded to H, O and C; its own record has a doubt; its sort is unchecked against measurements. Its energy was slow to settle, probably as electrons drifted into a level that the hole pulls down, so every functional's value may include some or all of that transfer.", "HSE06": 292.61, "PBEsol": 292.28}]}]}